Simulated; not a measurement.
{"formula": "Fe2RhPt2", "space_group": "C2/m", "property": "Bader charges", "method": {"name": "r²SCAN, with Bader's analysis of the density", "program": "our DFT code", "known_error": "In our tests on over 100 crystals, our DFT code's and VASP's mean charges of an element differed by 0.01 e in the median, and by about 0.3 e at most, in perchlorates, where our DFT code's match a calculation with all the electrons."}, "notes": ["A Bader charge is not an oxidation state: in a salt it's usually smaller, and in an alloy it also counts how the atoms share the space.", "Our own script averages the atoms' charges, and gives any maximum of the density on a bond between two like atoms of a non-metal or metalloid to those atoms.", "Electrons between the atoms, as in an electride, count as an atom's unless the density has a maximum there.", "The values leave out spin–orbit coupling.", "The remaining notes are on the crystal's structure and ground state.", "r²SCAN puts the magnetic metals Cr, Fe and Co too low in energy beside many of their compounds, so one that has been made can seem unstable, most of all where that element is among its competing phases.", "The magnetic orders were compared without spin–orbit coupling, which is strong on Rh, and can change which is lowest.", "r²SCAN can give a metal moments that are too large, or that the real one lacks, and can choose the wrong order."], "values": {"mean_charges_e": {"Fe": 0.8, "Rh": -0.2, "Pt": -0.69}, "mean_basin_volumes_Å3": {"Fe": 10.1, "Rh": 15.1, "Pt": 17.5}}, "structure": {"cell": {"a": 8.324, "b": 3.894, "c": 5.772, "beta": 131.4}, "sites": [["Fe", "4i", 0.4121, 0, 0.2122], ["Rh", "2a", 0, 0, 0], ["Pt", "4i", 0.2045, 0, 0.6201]], "relaxed_in": "r²SCAN", "starting_structure": "a calculated one from the Alexandria database"}, "ground_state": {"method": "r²SCAN", "program": "our DFT code", "energy_above_hull_meV_per_atom": 46, "magnetic_order": "ferromagnetic"}, "run_times": {"this_property": ["Our DFT code, r²SCAN single point with Bader charges (5 atoms, 1,296 k-points, spin-polarised): 28 s on 16 vCPUs (AMD EPYC)."]}}